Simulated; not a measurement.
{"step": "MoO2Br2* → MoO2Br* + Br*", "covered_by": "Br*, 10 in the cell, or 7.4 a nm²", "face": "Mo₃Si(110)", "about": "Part of a network of reactions for the thermal atomic layer deposition of Mo3Si on itself. The slab was cut from the crystal at rev-vdW-DF2's lattice (a = 4.891 Å), and is 6.7 Å thick, with its lowest 44% of atoms held and Si outermost. In rev-vdW-DF2 it had the lowest surface energy of 15 endings of 5 low-index faces that aren't polar, each in its smallest cell, at chemical potentials midway between those of the film's equilibria with its two neighbouring solids. In rev-vdW-DF2's tests of this slab with Cl, CO and an adatom, a finer k-mesh than the energies' moved an energy of adsorption by up to 0.008 eV (0.5%), a wider cell (where the site was the same) by 0.005 eV (0.3%), and more held layers by 0.05 eV (3.1%), where the percentages are of those energies' mean size.", "method": "Plane-wave PAW DFT in our DFT code. rev-vdW-DF2 made the structures and vibrations, from starts that learned potentials proposed, and r²SCAN+rVV10, optB88-vdW and RPBE are single points on those structures. optB88-vdW is close kin to rev-vdW-DF2, so their agreement shows little. RPBE has no dispersion, so it binds large fragments too weakly, to the slab and to each other. A star marks what is adsorbed. Energies are electronic, with no zero-point energy unless they say so. PET-MAD ran with D3 dispersion. The slab is Mo48Si24, with its lowest 32 atoms held, in a cell of 1.35 nm² by 22.5 Å, with a dipole correction. Its k-mesh is 2×2 shifted for structures and 3×3 shifted for energies, which are extrapolated from a Gaussian smearing of 0.2 eV. Each energy had a search for lower electronic states. rev-vdW-DF2's also tested for a magnet, and the other methods have spin only where it found one. In a bond or a structure the slab's atoms are marked (s) and the layer's (l), and z is from the slab's highest atom under the layer alone. Atoms count as bonded within 1.22 times the sum of their covalent radii plus 0.1 Å, and hollows of different stacking aren't told apart. Wavenumbers are with the slab held still, so by the reduced mass the stretch of a bond to one of its atoms is too low, by up to about half where that atom is much the lighter. The layer is held still too, so the stretch of a heavy atom's bond to one of its light atoms can be several times too low. The layer's copies are spectators, and whatever the equation names is added to them. Every structure has that same count, which stay whole on the slab but are arranged anew, and its energy is taken against the layer alone, as its own search arranged it, which needn't be the lowest way. What is added can squeeze the spectators into the rest of a small cell, which can cost more than on a wide face at this coverage. Only a metal atom that is added, bare or in a complex, may bond to spectators, and not if one of its ligands is their like. Any other bond to one counts as another species, and so as another step. Whether such a layer would form, or last at a process's temperature, isn't tested here. Each reactant and product is at its lowest found, in a cell of its own with the whole layer. But MoO2Br2* was sought by landing the free molecule, so a lower form may lie behind a barrier. A path may pass through such a form, and the values still count from the given one.", "the_layer_alone_in_rev-vdW-DF2": {"copies_by_their_bonds": {"Br to 1 Mo and 1 Si": 6, "Br to 1 Mo": 2, "Br to 1 Si": 2}}, "search": "The learned potential PET-MAD began 18 scans and 40 guesses with the bonds half made, tried tops in 64 further arrangements of the spectators, and refined the lowest. DFT tried 3 of its lowest paths, and a lower one may exist. Moves between sites, of the spectators too, are taken to be faster than the step.", "known_errors": ["Against 15 barriers of small molecules on Ru, Rh, Ir and NiAl, derived from measurements (three are those of functionals that match molecular beams, one of them RPBE), the mean absolute error was 0.41 eV (46% of the mean size) in rev-vdW-DF2, 0.50 (55%) in r²SCAN+rVV10, 0.35 (39%) in optB88-vdW and 0.16 (18%) in RPBE. On average rev-vdW-DF2 put the 7 from the gas 0.56 eV (77%) too low, the 5 splittings on the surface 0.29 eV (31%) too low and the 3 recombinations 0.28 eV (22%) too high. In rev-vdW-DF2, 29 differences between them of over 0.2 eV (0.87 on average) were 58% off, and 86% had the right sign. So rev-vdW-DF2 missed our pass mark (0.2 eV and 25%, with differences under 50% off and 85% right in sign). RPBE met it. Trends between faces are barely tested. No measured case had a halogen, a precursor or a large ligand, or was on Mo or a silicide.", "In all 26 whole reactions that were checked against tabulated enthalpies (of metal halides, carbonyls and RuO₄), all four methods put the way from the gaseous precursor to the film too far uphill, by a mean 1.6 to 1.9 eV a molecule (47% to 57% of the mean size). Their spread doesn't show this error, and how it's shared among the steps is unknown.", "That check is of clean faces. Among spectators only two values were checked, water's binding among O on Ru and CO's barrier to burning among O on Rh (with 0.44 of a layer, against the measured 0.5), and the mean absolute error was 0.18 eV (20% of the mean size) in rev-vdW-DF2, 0.33 (37%) in r²SCAN+rVV10, 0.18 (21%) in optB88-vdW and 0.27 (30%) in RPBE. These are too few for a pass.", "A lower arrangement may exist. A fragment that is no step's reactant has seldom had such a start.", "Of 161 random states and tops on covered faces, a search twice as long from another seed found one lower by over 0.1 eV for 29 (18%), by 1.12 eV at most, and only a higher one for 25. It found one for 1 of the 2 that had none.", "In 14 random cases with no spin in the narrower cells, VASP's r²SCAN+rVV10 gave the saddles' heights over their two ends within 0.008 eV of this program's on average (1.0% of their mean size), and 0.04 eV at worst."], "outcome": "On the lowest proposed path DFT couldn't converge this step's saddle, so the barrier is only an estimate, which may be too high or too low. The top is no stationary point: DFT relaxed it with its reacting coordinates held where PET-MAD's path was highest, and with springs on any other bond within the adsorbate that was about to part. ", "top_above_the_reactants_eV": {"clean": {"rev-vdW-DF2": 0.5, "r²SCAN+rVV10": 0.57, "optB88-vdW": 0.48, "RPBE": 0.26}}, "top_above_the_free_molecule_eV": {"clean": {"rev-vdW-DF2": -2.88, "r²SCAN+rVV10": -3.05, "optB88-vdW": -2.86, "RPBE": -1.06}}, "in_rev-vdW-DF2": {"apart": {"MoO2Br2*": "it lies clear of the slab", "Br*": "Br to 1 Si"}, "at_the_top": {"bonds_to_the_slab_Å": {"Mo1–Si(s)": [2.43, 2.8, 3.18], "Mo1–Mo(s)": [2.63, 3.12, 3.18], "Br2–Mo(s)": [2.87], "O4–Si(s)": [1.66], "O5–Si(s)": [1.69], "O5–Mo(s)": [2.15]}, "own_bonds_Å": {"Mo1–Br2": 3.07, "Mo1–Br3": 2.5, "Mo1–O4": 1.93, "Mo1–O5": 2.07}, "bader_charge_e": -2.23, "bader_charges_e": {"Mo1": 1.24, "Br2": -0.42, "Br3": -0.41, "O4": -1.29, "O5": -1.35}, "work_function_eV": {"the_layer_alone": 5.41, "with_it": 5.69}, "wavenumbers_cm-1": "35 57 82 103 123 127 136 186 246 258 383 471 548 615 638", "to_the_nearest_spectators_Å": ["O5–Br(l) 3.01", "O4–Br(l) 3.07", "Br2–Br(l) 3.09"]}}, "notes": ["MoO2Br2* is bound differently on the clean face (Mo to 3 Mo and 3 Si; Br to 1 Mo (×2); O to 1 Mo and 1 Si (×2)), so the two faces' values are of unlike states.", "In RPBE the reactant lies above the free molecule at this structure, so barriers and rates from that state mean little there."], "doubts": ["Some of these results are doubtful; see the notes after them."], "notes_on_the_results": {"doubts": ["On PET-MAD 17 of 112 starts of MoO2Br2* on the clean face broke up, so it may split as it lands. Its state is only the lowest that stayed whole.", "Another path has a saddle in rev-vdW-DF2, at +0.81 eV from this top."]}, "run_times": ["a search for a fragment's layers with the learned potential PET-MAD (92 atoms): 2,892 s on 16 vCPUs (AMD EPYC).", "anneals by molecular dynamics, and relaxations with a learned potential, and not DFT (82 atoms): 86 s on one shared H100.", "relaxations with a learned potential, and not DFT (82 atoms): 2 s on one shared H100.", "rev-vdW-DF2 relaxation of a slab in our DFT code, 5 runs (82 atoms): 75 to 126 s each on 16 vCPUs (AMD EPYC).", "rev-vdW-DF2 single point on a slab in our DFT code, with a search for lower electronic states, 3 runs (82 to 87 atoms): 25 to 367 s each on 16 vCPUs (AMD EPYC).", "a search for a fragment's poses with the learned potential PET-MAD (77 atoms): 1,383 s on 16 vCPUs (AMD EPYC).", "a search for a step's saddles with the learned potential PET-MAD, 2 runs (77 to 87 atoms): 792 to 940 s each on 16 vCPUs (AMD EPYC, Intel Xeon).", "a search for a fragment's poses among spectators with the learned potential PET-MAD (87 atoms): 541 s on 16 vCPUs (AMD EPYC).", "rev-vdW-DF2 search for a saddle and its ends in our DFT code, with the learned potential PET-MAD choosing the steps (87 atoms): 7,248 s on 16 vCPUs (Intel Xeon).", "r²SCAN+rVV10 single point on a slab in our DFT code, with a search for lower electronic states, 2 runs (82 to 87 atoms): 183 to 207 s each on 16 vCPUs (AMD EPYC).", "optB88-vdW single point on a slab in our DFT code, with a search for lower electronic states, 2 runs (82 to 87 atoms): 69 to 85 s each on 16 vCPUs (AMD EPYC).", "RPBE single point on a slab in our DFT code, with a search for lower electronic states, 2 runs (82 to 87 atoms): 42 to 49 s each on 16 vCPUs (AMD EPYC).", "rev-vdW-DF2 force constants of an adsorbate by finite differences in our DFT code (87 atoms): 388 s on 16 vCPUs (AMD EPYC)."]}